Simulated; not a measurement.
{"formula": "C15H10MnO7", "space_group": "C2/c", "property": "effective masses", "method": {"name": "r²SCAN+rVV10 without spin–orbit coupling or phonons, as the bare bands' conductivity masses, averaged over each edge's carriers at 300 K", "program": "The DFT code and BoltzTraP2 26.3.1", "known_error": "We have no test on magnets or on bands as narrow as its electrons' and holes', whose masses depend strongly on the functional, and whose real carriers often hop as small polarons."}, "notes": ["A carrier's mass is the harmonic mean over directions.", "The distance to the next band is the least at one k-point, among the states within 0.1 eV of the edge.", "The moments are held in their order, which a real crystal may have lost at 300 K. Another order, even of nearly the same energy, can halve or double a heavy mass.", "Coordinates of k are in the reciprocal axes of the conventional cell.", "The remaining notes are on the crystal's structure and ground state.", "Without a U, the gap in r²SCAN+rVV10 of a compound with moments on an open d shell can be several times too narrow.", "r²SCAN+rVV10 can choose the wrong magnetic order, or give one to a crystal that really has none."], "caution": "Some of these results are doubtful; see the notes after them.", "structure": {"cell": {"a": 26.829, "b": 7.208, "c": 6.717, "beta": 96.64}, "sites": [["Mn", "4c", 0.25, 0.25, 0], ["H", "8f", 0.0491, 0.0572, 0.7514], ["H", "8f", 0.1054, 0.2835, 0.2119], ["H", "8f", 0.1387, 0.1335, 0.7361], ["H", "8f", 0.2048, 0.1032, 0.5702], ["H", "8f", 0.2351, 0.0913, 0.3893], ["C", "4e", 0, 0.3453, 0.25], ["C", "8f", 0.0272, 0.345, 0.7439], ["C", "8f", 0.0436, 0.47, 0.2364], ["C", "8f", 0.0611, 0.2002, 0.7432], ["C", "8f", 0.093, 0.426, 0.2209], ["C", "8f", 0.1113, 0.2441, 0.7319], ["C", "8f", 0.1273, 0.4279, 0.7169], ["C", "8f", 0.1806, 0.4686, 0.6944], ["O", "4e", 0, 0.1766, 0.25], ["O", "8f", 0.1928, 0.3683, 0.1559], ["O", "8f", 0.2119, 0.0194, 0.4634], ["O", "8f", 0.2122, 0.3336, 0.7139]], "relaxed_in": "r²SCAN+rVV10", "starting_structure": "a measured one from the Crystallography Open Database"}, "values": {"electron_mass_mₑ": 4.5, "electron_masses_by_direction_mₑ": {"along b": 2.5, "at 4° from c": 4.7, "at 4° from the normal to the bc plane": 17}, "electron_density_of_states_mass_mₑ": 3.4, "effective_density_of_conduction_states_at_300_K_per_cm3": 1.6e+20, "conduction_bottom_at": "zone-boundary point k = (0.5, 0.5, 0)", "distance_to_the_next_conduction_band_of_its_spin_eV": 0.19, "hole_mass_mₑ": 24, "hole_masses_by_direction_mₑ": {"at 5° from a": 14, "along b": 35, "at 5° from the normal to the ab plane": 41}, "hole_density_of_states_mass_mₑ": 8.9, "effective_density_of_valence_states_at_300_K_per_cm3": 6.7e+20, "valence_top_at": "zone-boundary point k = (0.5, 0.5, 0)", "distance_to_the_next_valence_band_of_its_spin_eV": 0.12}, "ground_state": {"method": "r²SCAN+rVV10", "program": "dft", "energy_above_hull_meV_per_atom": 168, "magnetic_order": "antiferromagnetic"}, "notes_on_the_results": {"notes": ["The gap of these bands, 1.15 eV, is well under HSE06's, 2.59, so their edges may be other states than the real ones, or have other shapes."]}, "run_times": {"this_property": ["r²SCAN+rVV10 single point with band energies, 5 runs (66 atoms, 75 k-points, spin-polarised): from 75 s (bands at 52 k-points) to 3.8 min (bands at 278 k-points) on 16 vCPUs (AMD EPYC), summing to 14 min.", "BoltzTraP2, band interpolation and Boltzmann transport (66 atoms, 8 bands, 344 irreducible k-points): 4 s on 4 vCPUs (Intel Xeon).", "Together these used 3.6 vCPU-hours."]}}